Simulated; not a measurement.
{"formula": "Cr2MoO8", "space_group": "Cm", "property": "surface energy and band edges", "of": {"face": "(0 0 1)", "terminations": ["2 O, with Cr at 1.53 Å beneath it as cut", "O, with Cr at 1.55 Å beneath it as cut"]}, "method": {"name": "r²SCAN+U+rVV10 (U = 1 eV on Cr and 2.7 eV on Mo) on a slab", "program": "dft"}, "notes": ["The cut breaks no bond between nearest neighbours.", "The slab's two sides differ, so its energy and stress are their means, and any pair of numbers is in the order of the terminations.", "With a U, the d or f electrons at a face may have several states, and no other was sought.", "The slab is bare and stoichiometric. A learned potential (PET-OMat) chose its cut.", "The remaining notes are on the crystal's structure and ground state.", "In our tests on oxides, the gap in r²SCAN with a U missed measured ones by 0.5 eV on average, and was about as often too wide as too narrow.", "r²SCAN+U+rVV10 can choose the wrong magnetic order, or give one to a crystal that really has none."], "caution": "Some of these results are doubtful; see the notes after them.", "values": {"mean_surface_energy_J_per_m2": null, "ionisation_energy_eV": null, "electron_affinity_eV": null}, "structure": {"cell": {"a": 18.214, "b": 3.637, "c": 4.377, "beta": 91.38}, "sites": [["Cr", "2a", 0, 0, 0], ["Cr", "2a", 0.3846, 0, 0.753], ["Mo", "2a", 0.1914, 0, 0.7926], ["O", "2a", 0.0028, 0, 0.3536], ["O", "2a", 0.0897, 0, 0.8667], ["O", "2a", 0.1907, 0, 0.407], ["O", "2a", 0.294, 0, 0.8784], ["O", "2a", 0.3827, 0, 0.3996], ["O", "2a", 0.4835, 0, 0.8944], ["O", "2a", 0.6919, 0, 0.9004], ["O", "2a", 0.901, 0, 0.8605]], "relaxed_in": "r²SCAN+U+rVV10 (U = 1 eV on Cr and 2.7 eV on Mo)", "starting_structure": "a calculated one from the Alexandria database", "slab": {"atoms": 110, "thickness_A": 21.9, "surface_cell": {"a": 3.64, "b": 18.21, "gamma": 90.0}}}, "ground_state": {"method": "r²SCAN+U+rVV10", "program": "dft", "energy_above_hull_meV_per_atom": 97, "magnetic_order": "antiferromagnetic"}, "notes_on_the_results": {"notes": ["As cut, the slab has an electric field inside, from a polar cut or from charge that passes between its sides, and it wasn't relaxed. Another termination of this face needn't have one. Such a field tilts a slab's levels, and makes its energy depend on its thickness. So its figures are unreliable, and none is given as a value."], "on_the_method": {"known_error": "None applies, since it gives no value."}}, "run_times": {"this_property": ["The learned potential PET-OMat, first guess at the structure, which DFT may not use (22 atoms): 13 s on 4 vCPUs (AMD EPYC).", "The learned potential PET-OMat, screening and relaxations of candidate slabs, 2 runs: 4.4 min (at most 200 atoms, 2 faces) and 8.2 min (at most 96 atoms, 12 faces) on 16 vCPUs (AMD EPYC).", "r²SCAN+U+rVV10 single point, 4 runs (spin-polarised): from 37 s (22 atoms, 72 k-points) to 11 min (110 atoms, 45 k-points, cell with vacuum) on 16 vCPUs, summing to 17 min.", "r²SCAN+U+rVV10 single point with band energies (22 atoms, 30 k-points, bands at 1 k-point, spin-polarised): 11 s on 16 vCPUs (Intel Xeon).", "HSE06 single point with band energies (22 atoms, 30 k-points, bands at 6 k-points, spin-polarised): 1.7 min on 16 vCPUs (Intel Xeon).", "Together these used 8.3 vCPU-hours."]}}